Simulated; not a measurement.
{"material": "amorphous SiO₂/largely crystalline HfO₂ with an oxide layer of Th, at 3.6×10¹⁴ cations/cm²", "family": "thinner and thicker dipole layers between amorphous silica and largely crystalline hafnia", "design": {"dopant": "Th", "codopant": null, "share": 50, "cations": 4}, "added_cations_1e14_per_cm2": {"Th": 3.63}, "method": "Learned potentials made this structure. NEP89 quenched the two films, and PET-MAD relaxed them, and then, with every mass set to 25 u, melted the middle of the stack at 5000 K, held it at 3200 K for 4.5 ps, cooled it to 1400 K in 9 ps and then to 100 K, and relaxed it. r²SCAN at 500 eV (PAW, Γ point, dipole correction) then relaxed it for up to 12 steps, towards 0.12 eV/Å. Atoms tagged 0 stayed where the potentials put them, and those tagged 2 moved as one body. The undoped stacks' and crystalline oxides' values were calculated beforehand in the DFT code, with the same PAW files. A threshold shift is the vacuum step of a blank, which is the same stack with a layer of HfO₂, less this stack's. The blank's layer has as many cations as this one. What HSE06 adds to the blank is taken from a blank with eight. No cell was tested for whether bonds still join the silica to the hafnia.", "check_against_measurements": "At this dose the method failed its check. With La, Al and Y, mean shifts from the blank were 0.165 V off, where predicting no shift gives 0.166, though the three came out in the measured order. From the stack with no layer, which wasn't the check's zero, they were 0.05 V off. The measured values were interpolated or scaled from other doses, and the other elements and quantities are unchecked at this one. No measured shift was compared for Th.", "limits": "There is no silicon channel, gate metal or fixed charge, and the layer was put at the interface by hand. The potentials have no explicit long-range electrostatics. PET-MAD's energies favour large dipoles more than r²SCAN's do, so it probably exaggerates differences between layers. The slab's free faces can set its gap. The melt's height is fixed by an assumed volume for each oxide, which the added thickness mostly repeats.", "note": "This is one small glass. Its step scatters from glass to glass by 0.6 to 1.2 V, depending on the layer, so only the mean of many is a prediction. A state's shares are as the DFT code divides it among the atoms, and another division would give other shares.", "zero_of_the_shifts": "The blank only adds HfO₂ to HfO₂, which should shift nothing, yet its vacuum step lies 0.21 ± 0.05 V from that of the stack with no layer, for an unknown cause. So the zero of these shifts is unsure by about that much, and those from the blank were mostly more negative than the measured ones.", "threshold_shift_of_all_cells_V": {"mean": -0.391, "standard_error": 0.071, "cells": 128, "mean_from_the_stack_with_no_layer": -0.178}, "r2SCAN": {"vacuum_step_hafnia_less_silica_eV": -1.414, "slab_gap_eV": 4.29, "highest_filled_state_shares": {"Si": 0.0, "O": 0.93, "Hf": 0.04, "Th": 0.03}, "lowest_empty_state_shares": {"Si": 0.0, "O": 0.39, "Hf": 0.6, "Th": 0.0}, "threshold_shift_V": 0.154, "largest_force_left_eV_per_angstrom": 0.1, "dopants": {"Th": {"effective_coordination_number": 4.48, "oxygen_bond_angstrom": 2.257, "share_of_its_oxygens_on_Si": 0.31, "share_of_its_oxygens_on_Hf": 0.62}}, "Si_O_Si_bridges": 45, "oxygens_on_one_Si": 6, "O_O_bonds": 0}, "structure_from_the_learned_potentials": {"cell_angstrom": [10.5, 10.5, 28.0], "elements": "Si O Si O O O O O O Si O O O O Si Si O Si O Si O O O O Si O Si Si O O Si O O Si Si Si O O O Si O Si O O O Si Si Si Si O O O O O O O O O O O Si Si O O Si O O Si O O O O O O O Hf Hf O O Hf O O O Hf O O Hf O Hf O O Hf O Hf O O Hf Hf O O Hf O O Hf O O O O Hf Hf Hf O O O O O Hf O Hf O O O O O O O O Hf Hf O O O Hf Hf Hf O O O O O O Hf Hf O O O Th O Th Th Th O O O O O", "tags": "000101000011010100011110011110011111011001010010000110010001110111100011112121111121212121212111112212112121222211122122222112111221221212221222111111111111", "positions_angstrom": [[9.522, 5.212, 6.344], [1.116, 10.161, 7.554], [8.882, 2.516, 6.337], [1.52, 8.242, 9.465], [2.77, 6.05, 5.511], [2.375, 4.183, 12.983], [8.828, 3.955, 5.56], [6.67, 3.954, 8.91], [2.35, 8.626, 5.629], [1.227, 9.735, 5.965], [10.014, 7.99, 12.936], [8.956, 5.628, 12.304], [7.623, 1.512, 6.07], [4.11, 8.309, 9.935], [9.323, 7.994, 6.284], [3.461, 4.56, 9.106], [2.025, 3.406, 5.249], [4.542, 7.228, 8.794], [2.175, 1.933, 7.3], [1.254, 0.663, 11.353], [8.363, 1.31, 10.364], [0.931, 1.29, 9.828], [2.092, 1.793, 12.137], [5.944, 7.46, 7.976], [6.15, 8.318, 6.596], [10.426, 0.337, 12.194], [10.012, 6.808, 11.855], [10.42, 8.204, 9.264], [3.0, 0.067, 9.022], [8.635, 5.38, 7.712], [1.447, 2.0, 5.842], [7.47, 9.44, 10.731], [5.972, 2.218, 10.807], [6.853, 9.572, 12.263], [9.129, 4.123, 11.717], [1.314, 2.953, 12.99], [1.71, 0.561, 5.122], [4.162, 3.124, 9.303], [5.307, 9.188, 12.168], [3.375, 7.465, 6.08], [9.518, 6.581, 5.501], [7.36, 1.849, 11.523], [7.717, 8.217, 6.176], [4.578, 5.722, 9.298], [3.365, 7.484, 7.705], [2.111, 4.739, 6.225], [2.398, 5.433, 11.919], [8.258, 4.146, 8.687], [6.875, 0.624, 7.236], [3.033, 4.495, 7.521], [9.944, 7.774, 7.79], [7.959, 3.133, 12.305], [0.026, 3.457, 12.107], [5.924, 9.937, 6.688], [8.842, 2.826, 7.935], [9.854, 9.654, 9.686], [4.935, 7.755, 5.624], [0.576, 4.932, 6.724], [10.242, 9.147, 5.595], [2.463, 4.844, 10.354], [8.402, 10.322, 9.705], [5.702, 2.7, 9.288], [5.98, 1.523, 8.228], [9.753, 7.165, 10.306], [2.761, 9.214, 9.886], [8.982, 4.243, 10.113], [7.487, 8.824, 13.548], [1.67, 0.915, 8.452], [10.326, 1.927, 5.965], [8.086, 10.448, 8.081], [2.269, 9.818, 11.354], [3.423, 6.577, 12.389], [1.182, 9.623, 15.354], [6.87, 3.942, 17.125], [1.42, 4.685, 22.874], [7.097, 7.858, 15.342], [8.425, 6.13, 21.344], [1.379, 6.356, 19.215], [4.488, 10.449, 14.592], [6.452, 7.892, 18.672], [3.112, 1.119, 17.055], [8.51, 9.003, 18.683], [6.668, 2.294, 20.868], [10.139, 2.519, 18.629], [1.413, 2.241, 22.811], [4.713, 3.634, 18.476], [3.168, 3.537, 22.45], [1.451, 8.773, 18.241], [6.67, 3.544, 22.454], [1.637, 3.507, 18.441], [4.923, 9.936, 22.87], [3.247, 2.19, 18.753], [10.166, 7.537, 20.853], [3.273, 7.462, 18.782], [8.393, 1.192, 19.024], [10.191, 0.965, 17.077], [8.399, 5.214, 17.509], [1.501, 10.499, 17.176], [6.673, 10.264, 21.057], [8.425, 9.942, 22.868], [6.636, 2.572, 18.769], [3.173, 5.008, 21.058], [6.698, 9.072, 16.9], [8.132, 0.016, 17.216], [10.169, 10.263, 21.047], [4.992, 6.371, 19.256], [3.167, 2.287, 20.862], [5.234, 7.424, 14.786], [4.923, 0.878, 21.348], [10.172, 8.791, 22.436], [1.42, 0.875, 21.336], [10.161, 2.291, 20.857], [1.388, 1.053, 19.153], [6.514, 6.503, 17.156], [8.408, 6.446, 19.169], [8.421, 2.249, 22.82], [4.923, 6.126, 21.347], [10.182, 6.621, 17.324], [3.174, 8.789, 22.44], [6.683, 7.542, 20.862], [3.176, 7.535, 20.858], [3.174, 10.26, 21.05], [4.917, 4.688, 22.878], [6.435, 1.234, 17.282], [4.682, 3.628, 15.59], [1.422, 7.494, 22.806], [4.959, 1.261, 19.348], [10.115, 7.86, 18.862], [1.275, 5.226, 17.384], [8.432, 7.498, 22.819], [6.672, 5.015, 21.065], [10.047, 4.026, 17.157], [8.42, 0.882, 21.342], [1.422, 6.122, 21.34], [5.029, 4.943, 17.005], [4.915, 2.244, 22.824], [0.721, 2.268, 14.331], [4.928, 7.495, 22.817], [8.422, 4.692, 22.875], [10.171, 5.009, 21.054], [8.451, 3.7, 19.028], [6.678, 8.792, 22.446], [10.168, 3.538, 22.446], [1.423, 9.936, 22.861], [7.954, 0.985, 15.313], [9.066, 9.084, 15.845], [9.889, 0.432, 14.342], [7.068, 0.702, 12.639], [5.568, 1.61, 15.256], [10.453, 7.354, 15.04], [3.843, 8.49, 13.548], [8.414, 6.324, 15.451], [1.327, 5.779, 15.48], [3.254, 6.02, 17.315], [0.95, 6.126, 12.014], [4.67, 8.797, 18.576]]}, "structure_after_r2SCAN": {"cell_angstrom": [10.5, 10.5, 28.0], "elements": "Si O Si O O O O O O Si O O O O Si Si O Si O Si O O O O Si O Si Si O O Si O O Si Si Si O O O Si O Si O O O Si Si Si Si O O O O O O O O O O O Si Si O O Si O O Si O O O O O O O Hf Hf O O Hf O O O Hf O O Hf O Hf O O Hf O Hf O O Hf Hf O O Hf O O Hf O O O O Hf Hf Hf O O O O O Hf O Hf O O O O O O O O Hf Hf O O O Hf Hf Hf O O O O O O Hf Hf O O O Th O Th Th Th O O O O O", "tags": "000101000011010100011110011110011111011001010010000110010001110111100011112121111121212121212111112212112121222211122122222112111221221212221222111111111111", "positions_angstrom": [[9.522, 5.212, 6.344], [1.116, 10.161, 7.554], [8.882, 2.516, 6.337], [1.545, 8.25, 9.463], [2.77, 6.05, 5.511], [2.427, 4.247, 12.935], [8.828, 3.955, 5.56], [6.67, 3.954, 8.91], [2.35, 8.626, 5.629], [1.227, 9.735, 5.965], [9.978, 8.068, 12.847], [9.045, 5.625, 12.301], [7.623, 1.512, 6.07], [4.131, 8.331, 9.911], [9.323, 7.994, 6.284], [3.46, 4.563, 9.1], [2.025, 3.406, 5.249], [4.542, 7.228, 8.794], [2.175, 1.933, 7.3], [1.314, 0.715, 11.334], [8.399, 1.314, 10.339], [0.952, 1.327, 9.819], [2.183, 1.846, 12.084], [5.944, 7.46, 7.976], [6.15, 8.318, 6.596], [10.48, 0.415, 12.156], [10.052, 6.839, 11.823], [10.445, 8.205, 9.253], [3.01, 0.077, 9.003], [8.635, 5.38, 7.712], [1.447, 2.0, 5.842], [7.492, 9.439, 10.693], [6.006, 2.241, 10.808], [6.83, 9.584, 12.197], [9.195, 4.131, 11.688], [1.386, 3.006, 12.928], [1.71, 0.561, 5.122], [4.164, 3.129, 9.309], [5.277, 9.271, 12.065], [3.375, 7.465, 6.08], [9.518, 6.581, 5.501], [7.405, 1.856, 11.496], [7.717, 8.217, 6.176], [4.579, 5.723, 9.298], [3.365, 7.484, 7.705], [2.111, 4.739, 6.225], [2.446, 5.488, 11.87], [8.258, 4.146, 8.687], [6.875, 0.624, 7.236], [3.033, 4.495, 7.521], [9.944, 7.774, 7.79], [8.053, 3.113, 12.284], [0.117, 3.491, 12.014], [5.924, 9.937, 6.688], [8.842, 2.826, 7.935], [9.885, 9.656, 9.679], [4.935, 7.755, 5.624], [0.576, 4.932, 6.724], [10.242, 9.147, 5.595], [2.432, 4.869, 10.318], [8.433, 10.324, 9.688], [5.704, 2.705, 9.285], [5.98, 1.523, 8.228], [9.792, 7.133, 10.266], [2.784, 9.229, 9.874], [8.997, 4.261, 10.098], [7.436, 8.793, 13.457], [1.67, 0.915, 8.452], [10.326, 1.927, 5.965], [8.086, 10.448, 8.081], [2.297, 9.851, 11.335], [3.536, 6.593, 12.261], [1.243, 9.635, 15.221], [6.891, 3.945, 16.967], [1.442, 4.702, 22.721], [7.08, 7.832, 15.23], [8.448, 6.147, 21.191], [1.405, 6.357, 19.066], [4.547, 10.372, 14.522], [6.465, 7.891, 18.528], [3.154, 1.134, 16.903], [8.54, 8.99, 18.552], [6.69, 2.312, 20.715], [10.166, 2.52, 18.478], [1.436, 2.259, 22.658], [4.727, 3.634, 18.265], [3.191, 3.554, 22.297], [1.471, 8.762, 18.072], [6.692, 3.561, 22.302], [1.655, 3.504, 18.305], [4.945, 9.953, 22.718], [3.28, 2.207, 18.599], [10.189, 7.554, 20.7], [3.3, 7.441, 18.628], [8.434, 1.188, 18.901], [10.237, 0.961, 16.94], [8.427, 5.206, 17.347], [1.553, 10.507, 17.052], [6.695, 10.281, 20.904], [8.448, 9.959, 22.716], [6.643, 2.59, 18.615], [3.195, 5.025, 20.906], [6.718, 9.082, 16.774], [8.155, 0.014, 17.111], [10.192, 10.28, 20.894], [5.014, 6.379, 19.118], [3.19, 2.304, 20.71], [5.234, 7.366, 14.709], [4.946, 0.896, 21.196], [10.195, 8.808, 22.284], [1.443, 0.893, 21.183], [10.184, 2.308, 20.704], [1.428, 1.043, 19.003], [6.548, 6.508, 17.025], [8.449, 6.433, 19.021], [8.444, 2.266, 22.667], [4.946, 6.144, 21.194], [10.212, 6.601, 17.175], [3.197, 8.807, 22.288], [6.706, 7.56, 20.709], [3.199, 7.553, 20.705], [3.197, 10.277, 20.897], [4.939, 4.705, 22.726], [6.472, 1.225, 17.184], [4.734, 3.64, 15.39], [1.445, 7.511, 22.653], [4.977, 1.283, 19.204], [10.141, 7.844, 18.711], [1.299, 5.215, 17.231], [8.455, 7.516, 22.666], [6.694, 5.032, 20.912], [10.075, 4.01, 17.006], [8.443, 0.9, 21.189], [1.444, 6.139, 21.187], [5.061, 4.949, 16.785], [4.938, 2.262, 22.671], [0.793, 2.328, 14.266], [4.95, 7.512, 22.664], [8.444, 4.71, 22.722], [10.194, 5.026, 20.902], [8.476, 3.692, 18.866], [6.7, 8.809, 22.294], [10.191, 3.556, 22.293], [1.446, 9.953, 22.708], [7.979, 1.009, 15.226], [9.103, 9.104, 15.728], [9.927, 0.498, 14.291], [7.09, 0.704, 12.603], [5.598, 1.574, 15.158], [10.467, 7.388, 14.937], [3.854, 8.497, 13.469], [8.442, 6.329, 15.329], [1.354, 5.791, 15.343], [3.286, 5.998, 17.174], [1.03, 6.25, 12.049], [4.681, 8.787, 18.406]]}, "run_times": ["melt and quench of 2 cells with the learned potential PET-MAD, 64 runs (156 atoms): 2,173 to 4,870 s each on 4 vCPUs (AMD EPYC, Intel Xeon).", "r²SCAN relaxation, 128 runs (156 atoms): 116 to 802 s each on 16 vCPUs (AMD EPYC, Intel Xeon).", "HSE06 single point, 4 runs (156 atoms): 356 to 681 s each on 16 vCPUs (AMD EPYC, Intel Xeon)."]}